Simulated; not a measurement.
{"formula": "CsTl2TaO4", "space_group": "Imm2", "property": "electric field gradients and quadrupole couplings", "method": {"name": "r²SCAN", "program": "dft", "known_error": "In our tests on 74 crystals, 83 quadrupole couplings of various elements lay typically 10% from the measured ones, and within 25% four times in five, though small ones can be far off."}, "notes": ["The gradients are for atoms at rest. Vzz is the tensor's principal value of largest size. A coupling is the size of eQVzz/h, for the isotope's tabulated quadrupole moment Q (Stone, IAEA, INDC(NDS)-0833, 2021). A site's number counts its element's sites in the structure's order.", "Spin–orbit coupling is left out, which can move the gradients at and beside Tl and Ta. In our tests it moved some heavy elements' by next to nothing, and Bi's in Bi₂Se₃ by over half.", "We haven't compared a gradient at Tl with measurement, so the known error doesn't cover it.", "The remaining notes are on the crystal's structure and ground state.", "In a wide-gap oxide of Ti, V, Nb, Ta, Mo or W, the gap in r²SCAN is typically 0 to 15% below the measured edge of absorption, by our tests."], "caution": "Some of these results are doubtful; see the notes after them.", "structure": {"cell": {"a": 6.281, "b": 8.751, "c": 6.941}, "sites": [["Cs", "2a", 0, 0, 0], ["Tl", "4d", 0, 0.2147, 0.5178], ["Ta", "2b", 0, 0.5, 0.9869], ["O", "4c", 0.2492, 0, 0.6317], ["O", "4d", 0, 0.3263, 0.8361]], "relaxed_in": "r²SCAN", "starting_structure": "a calculated one from the Open Quantum Materials Database"}, "values": {"sites": {"Cs": {"Vzz_1e21_V_per_m2": 6.68, "asymmetry": 0.27, "isotope": "133Cs", "quadrupole_coupling_size_MHz": 0.554, "highest_NQR_line_MHz": 0.118}, "Tl": {"Vzz_1e21_V_per_m2": -15.8, "asymmetry": 0.87}, "Ta": {"Vzz_1e21_V_per_m2": -11.6, "asymmetry": 0.7, "isotope": "181Ta", "quadrupole_coupling_size_MHz": 888, "highest_NQR_line_MHz": 180}, "O1": {"Vzz_1e21_V_per_m2": -1.76, "asymmetry": 0.1, "Vzz_axis": "at 31° to its shortest bond (to Ta)", "isotope": "17O", "quadrupole_coupling_size_MHz": 1.09, "highest_NQR_line_MHz": 0.326}, "O2": {"Vzz_1e21_V_per_m2": 1.26, "asymmetry": 0.31, "Vzz_axis": "at 35° to its shortest bond (to Ta)", "isotope": "17O", "quadrupole_coupling_size_MHz": 0.78, "highest_NQR_line_MHz": 0.23}}}, "ground_state": {"method": "r²SCAN", "program": "dft", "energy_above_hull_meV_per_atom": 48, "magnetic_order": "none"}, "notes_on_the_results": {"notes": ["By Löwdin's projections, O1's p orbital along the axis of Vzz holds 1.64 electrons, and the two across it 1.63 each on average; O2's p orbital along the axis of Vzz holds 1.59 electrons, and the two across it 1.66 each on average. These counts move charge from anions to cations, so they compare only between sites with like neighbours, and to about 0.03 electron. In our tests an imbalance of under 0.2 electron followed the gradient poorly.", "Where the asymmetry is near 1, Vzz's sign and axis say little."]}, "run_times": {"this_property": ["r²SCAN single point with electric field gradients (8 atoms, 192 k-points): 25 s on 4 vCPUs (Intel Xeon).", "r²SCAN single point (8 atoms, 192 k-points): 27 s on 4 vCPUs (Intel Xeon).", "Together these used 3.5 vCPU-minutes."]}}